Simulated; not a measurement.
{"formula": "Fe(SeO4)F", "space_group": "C2/c", "property": "electronic permittivity and Born charges", "method": {"name": "HSE06 perturbation theory, with the ions held, on the structure from r²SCAN+U (U = 2.5 eV on Fe), in its magnetic order", "program": "dft", "known_error": "In our tests of HSE06 on 15 magnetic insulators, beside four in which it gave no value or didn't finish, the electronic permittivity was typically 6% from the measured one, and no crystal's mean error was much over 10%, except in two compounds of Eu, whose values were 20 and 51% too high."}, "notes": ["The indices and the reflectance, at normal incidence, hold well below the gap and above the vibrations, and the polarisability is by Clausius and Mossotti's relation. A single permittivity is a mean over directions, and the single index and the reflectance follow from the mean electronic permittivity. The principal indices are listed lowest first, and the birefringence is their spread.", "Tensors have x along a and y in the plane of a and b, and a Born tensor is that of the atom at its site's listed position, with a row for each direction of the field. An element's sites are numbered in the structure's order.", "The structure's stability wasn't tested in HSE06.", "The remaining notes are on the crystal's structure and ground state.", "In our tests on oxides, the gap in r²SCAN with a U missed measured ones by 0.5 eV on average, and was about as often too wide as too narrow.", "r²SCAN+U can choose the wrong magnetic order, or give one to a crystal that really has none."], "structure": {"cell": {"a": 7.587, "b": 7.308, "c": 7.513, "beta": 120.13}, "sites": [["Fe", "4a", 0, 0, 0], ["Se", "4e", 0, 0.3881, 0.25], ["O", "8f", 0.0185, 0.2639, 0.4416], ["O", "8f", 0.1975, 0.4757, 0.8385], ["F", "4e", 0, 0.9303, 0.25]], "relaxed_in": "r²SCAN+U (U = 2.5 eV on Fe)", "starting_structure": "a calculated one, made by putting other elements into a structure from the Materials Project or the Crystallography Open Database and relaxing it with the learned potential PET-OMat"}, "values": {"electronic_permittivity": 3.34, "refractive_index": 1.83, "principal_refractive_indices": [1.778, 1.812, 1.889], "birefringence": 0.111, "reflectance_below_the_gap": 0.086, "electronic_polarisability_Å3_per_formula_unit": 9.42, "electronic_permittivity_tensor": [[3.47, 0, 0.18], [0, 3.28, 0], [0.18, 0, 3.26]], "born_charges_e": [{"site": "Fe", "mean": 4.18, "tensor": [[4.5, -0.4, 0.3], [-1.25, 3.83, -0.28], [0.1, 1.0, 4.2]]}, {"site": "Se", "mean": 4.16, "tensor": [[4.31, 0, 0.15], [0, 4.09, 0], [0.47, 0, 4.07]]}, {"site": "O1", "mean": -1.71, "tensor": [[-1.2, -0.56, 0.31], [-0.53, -2.33, 0.76], [0.25, 0.9, -1.59]]}, {"site": "O2", "mean": -1.76, "tensor": [[-2.57, 0.54, -0.93], [0.72, -1.24, 0.34], [-0.94, 0.2, -1.48]]}, {"site": "F", "mean": -1.39, "tensor": [[-1.27, 0, 0.79], [0, -0.78, 0], [0.81, 0, -2.14]]}]}, "ground_state": {"method": "r²SCAN+U", "program": "dft", "energy_above_hull_meV_per_atom": 0, "magnetic_order": "antiferromagnetic"}, "run_times": {"this_property": ["HSE06 single point (28 atoms, 16 k-points, spin-polarised): 54 s on 16 vCPUs (Intel Xeon).", "HSE06 DFPT permittivity and Born charges with their ground state (28 atoms, 16 k-points, further k-points of its own for the field's response, spin-polarised): 11 min on 32 vCPUs (Intel Xeon).", "Together these used 5.9 vCPU-hours."]}}